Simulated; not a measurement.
{"formula": "IrF4", "space_group": "Fdd2", "property": "magnetic ground state among collinear orders", "method": {"name": "r²SCAN", "program": "The DFT code, and the DFT code for spin–orbit coupling, in r²SCAN's locally collinear form", "known_error": "On insulators without a U in our tests, it told rightly whether a magnet has a net moment or is an antiferromagnet in 124 of 135, missed measured ordered moments by 0.4 μB on average, and gave an order to 9 of 22 that really have none."}, "notes": ["The moments are spins alone, and a site's is that within a sphere whose radius is about 0.4 of its atom's shortest bond. That holds only a third to three quarters of a 4d or 5d ion's spin.", "A label such as F2 counts that element's sites, in the structure's order.", "The values with spin–orbit coupling rest on a further run, with no atom moved and the spins started along c. All the others leave it out.", "The ground state's two gaps alone don't show whether spin–orbit coupling has inverted the bands.", "The magnetic orders were compared without spin–orbit coupling, which is strong on Ir, and can change which is lowest."], "caution": "Some of these results are doubtful; see the notes after them.", "values": {"magnetic_order": "ferromagnetic", "kind_of_order_is_decided_in_this_method": true, "net_moment_μB_per_formula_unit": 1.0, "magnetisation_T": 0.18, "site_moments_μB": {"Ir": 0.45, "F2": 0.11}, "with_spin_orbit": {"sizes_of_spin_moments_μB": {"Ir": 0.33}, "net_spin_moment_μB_per_formula_unit": 0.73}, "without_it_on_the_same_k_points": {"sizes_of_spin_moments_μB": {"Ir": 0.46}, "net_spin_moment_μB_per_formula_unit": 1.0}, "list_of_orders": [{"order": "parallel spins", "energy_meV_per_magnetic_atom": 0}, {"order": "spins opposed in 1/4 of the Ir–Ir pairs at 3.64 Å, 5/8 at 5.44 Å and half at 5.63 Å", "energy_meV_per_magnetic_atom": 2.4}, {"order": "spins opposed in half of the Ir–Ir pairs at 3.64 Å, half at 5.44 Å and half at 5.63 Å", "energy_meV_per_magnetic_atom": 4.6}, {"order": "spins opposed in half of the Ir–Ir pairs at 3.64 Å, 3/4 at 5.44 Å and all at 5.63 Å", "energy_meV_per_magnetic_atom": 4.6}, {"order": "spins opposed in all of the Ir–Ir pairs at 3.64 Å, half at 5.44 Å and none at 5.63 Å", "energy_meV_per_magnetic_atom": 8.7}]}, "structure": {"cell": {"a": 9.23, "b": 9.689, "c": 5.731}, "sites": [["Ir", "8a", 0, 0, 0], ["F", "16b", 0.1249, 0.1686, 0.9963], ["F", "16b", 0.1231, 0.4192, 0.7172]], "relaxed_in": "r²SCAN", "starting_structure": "a calculated one from the Materials Project"}, "ground_state": {"method": "r²SCAN", "program": "The DFT code, and the DFT code for spin–orbit coupling, in r²SCAN's locally collinear form", "energy_above_hull_meV_per_atom": 0}, "notes_on_the_results": {"notes": ["By their coarse meshes of k-points, the list's energies can be several meV off.", "This is the lowest state found from nine collinear starts. The list's distances and energies, per Ir, are from rougher runs with fewer k-points, on the structure relaxed from parallel spins. With the full k-points, and relaxed only where that promised a gain, the best other state lies 2.4 meV per Ir higher. The list leaves out further states, from +5.1 up.", "Without a U, the gap in r²SCAN of a compound with moments on an open d shell can be several times too narrow.", "The two runs' gaps are 0.33 eV with the coupling and 0.38 eV without it. The gap with the coupling is given as it stands, so its difference from the ground state's own gap includes the change of PAW data.", "With spin–orbit coupling, Ir's spin density can point many ways within each atom, and r²SCAN has no unique form for that. The run with it takes the locally collinear form, which follows the spin's direction at each point. The gap and Ir's spin can depend strongly on that choice, and on the code. The projected form, which is the DFT code's default and takes only the spin along one axis, tends to give narrower gaps, and the multicollinear form wider ones. None is known to be the most accurate.", "The integral of the spin density's size, whatever its direction, is 1.00 μB per formula unit with the coupling and 1.05 without it."]}}